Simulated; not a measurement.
{"formula": "BaSiN2", "space_group": "Cmce", "property": "vacancy", "of": {"defect": "N vacancy", "site": ["N", "8f", 0, 0.1012, 0.4201], "charge": 0}, "method": {"name": "r²SCAN supercell, relaxed in a fixed cell", "program": "dft", "known_error": "In 25 pure metals the vacancy's energy was 0.3 eV from the measured one on average and up to 1.1 eV off, and five vacancies other than O's in compounds with a gap were 0.2 to 1.1 eV too low; no alloy or metallic compound was checked, and of magnetic compounds only two oxides, whose O vacancies were 0.3 and 0.9 eV too high."}, "notes": ["It is in a supercell of 96 atoms that repeats every 11.4 Å.", "In the compound the chemical potential of N is at most its element's, and wherever it is lower, the vacancy costs less by as much.", "Only the neutral defect was calculated, though in a crystal with a gap a charged one may cost less.", "An element's sites are numbered in the order in which the structure lists them.", "The remaining notes are on the crystal's structure and ground state.", "The gap in r²SCAN is typically 20 to 30% too narrow, by our tests."], "structure": {"cell": {"a": 5.612, "b": 11.447, "c": 7.594}, "sites": [["Ba", "8f", 0, 0.1639, 0.0639], ["Si", "8f", 0, 0.0487, 0.6402], ["N", "8e", 0.25, 0.4045, 0.25], ["N", "8f", 0, 0.1012, 0.4201]], "relaxed_in": "r²SCAN", "starting_structure": "a measured one from the Crystallography Open Database"}, "values": {"formation_energy_with_its_atom_put_in_its_element_eV": 4.57, "the_same_with_no_atom_moved_eV": 4.79, "element_as": "N₂ molecules", "change_of_net_moment_muB": 1.0}, "ground_state": {"method": "r²SCAN", "program": "dft", "energy_above_hull_meV_per_atom": 0, "magnetic_order": "none"}, "notes_on_the_results": {"notes": ["Of the sites that DFT relaxed, the cheapest is N2.", "Relaxing moves the nearest atoms: 2 Si by 0.02 Å inwards on average.", "The crystal's gap in r²SCAN is 3.42 eV, and the vacancy leaves 1.0 electrons in it, about 0.5 eV above the valence band, and 1.0 electrons in it, about 2.0 eV above the valence band, and 1.0 empty states in it, about 3.1 eV above the valence band. Further filled levels lie up to about 0.2 eV above the valence band.", "A learned potential (PET-OMat) gave DFT its first guesses, and found no other low minimum by pushing the atoms around this vacancy. Also relaxed: N1, 0.31 eV higher (its largest move is N's 0.18 Å and its highest filled level lies about 2.3 eV above the valence band)."]}, "run_times": {"this_property": ["The learned potential PET-OMat, relaxations of a supercell with a vacancy (95 atoms, 2 defect positions): 1.9 min on 16 vCPUs (AMD EPYC).", "r²SCAN relaxation in a fixed cell, 5 runs (4 k-points): from 25 s (95 atoms, 7 steps) to 50 s (95 atoms, spin-polarised, 6 steps) on 16 vCPUs (AMD EPYC), summing to 2.9 min.", "r²SCAN single point, 7 runs (95 atoms, spin-polarised): from 29 s (4 k-points) to 92 s (16 k-points) on 16 vCPUs (AMD EPYC), summing to 4.7 min.", "r²SCAN single point (16 atoms, 96 k-points): 10 s on 4 vCPUs (AMD EPYC).", "r²SCAN single point (16 atoms, 24 k-points): 4 s on 4 vCPUs (Intel Xeon 6975P-C).", "Together these used 2.5 vCPU-hours.", "Its runs, timed or not, include those on the perfect crystal, but not any shared ones behind its element's energy."]}}